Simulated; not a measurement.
{"formula": "Ta2O5", "space_group": "Pmmn", "property": "electric field gradients and quadrupole couplings", "method": {"name": "r²SCAN", "program": "dft", "known_error": "In our tests on 74 crystals, 83 quadrupole couplings of various elements lay typically 10% from the measured ones, and within 25% four times in five, though small ones can be far off."}, "notes": ["The gradients are for atoms at rest. Vzz is the tensor's principal value of largest size. A coupling is the size of eQVzz/h, for the isotope's tabulated quadrupole moment Q (Stone, IAEA, INDC(NDS)-0833, 2021). A site's number counts its element's sites in the structure's order.", "Spin–orbit coupling is left out, which can move the gradients at and beside Ta. In our tests it moved some heavy elements' by next to nothing, and Bi's in Bi₂Se₃ by over half.", "The remaining notes are on the crystal's structure and ground state.", "The gap in r²SCAN is typically 20 to 30% too narrow, by our tests."], "caution": "The crystal's structure or ground state is in some doubt; see the notes after the results.", "structure": {"origin_choice": 2, "cell": {"a": 3.837, "b": 13.004, "c": 3.876}, "sites": [["Ta", "4e", 0.25, 0.1041, 0.0299], ["O", "2a", 0.25, 0.25, 0.0062], ["O", "4e", 0.25, 0.1008, 0.5095], ["O", "4e", 0.25, 0.5649, 0.9973]], "relaxed_in": "r²SCAN", "starting_structure": "a calculated one from the Materials Project"}, "values": {"sites": {"Ta": {"Vzz_1e21_V_per_m2": -38.8, "asymmetry": 0.12, "isotope": "181Ta", "quadrupole_coupling_size_MHz": 2971, "highest_NQR_line_MHz": 636}, "O1": {"Vzz_1e21_V_per_m2": -4.91, "asymmetry": 0.02, "Vzz_axis": "along c", "isotope": "17O", "quadrupole_coupling_size_MHz": 3.04, "highest_NQR_line_MHz": 0.912}, "O2": {"Vzz_1e21_V_per_m2": 0.33, "asymmetry": 0.61, "Vzz_axis": "towards a neighbouring Ta", "isotope": "17O", "quadrupole_coupling_size_MHz": 0.207, "highest_NQR_line_MHz": 0.058}, "O3": {"Vzz_1e21_V_per_m2": -5.57, "asymmetry": 0.47, "Vzz_axis": "along c", "isotope": "17O", "quadrupole_coupling_size_MHz": 3.45, "highest_NQR_line_MHz": 0.994}}}, "ground_state": {"method": "r²SCAN", "program": "dft", "energy_above_hull_meV_per_atom": 14, "magnetic_order": "none"}, "notes_on_the_results": {"notes": ["By Löwdin's projections, O1's p orbital along the axis of Vzz holds 1.71 electrons, and the two across it 1.60 each on average; O2's p orbital along the axis of Vzz holds 1.63 electrons, and the two across it 1.65 each on average; O3's p orbital along the axis of Vzz holds 1.74 electrons, and the two across it 1.63 each on average. These counts move charge from anions to cations, so they compare only between sites with like neighbours, and to about 0.03 electron. In our tests an imbalance of under 0.2 electron followed the gradient poorly.", "The remaining notes are on the crystal's structure and ground state.", "The crystal lies 14 meV per atom above another structure of this formula, one built by analogy with a form of Nb₂O₅, in space group C2/c."]}, "run_times": {"this_property": ["r²SCAN single point with electric field gradients (14 atoms, 196 k-points): 10 s on 4 vCPUs (AMD EPYC).", "r²SCAN single point (14 atoms, 196 k-points): 16 s on 4 vCPUs (AMD EPYC).", "Together these used 1.7 vCPU-minutes."]}}